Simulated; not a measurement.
{"formula": "KNaTl2Cl8", "space_group": "I-4", "property": "Bader charges", "method": {"name": "r²SCAN+rVV10, with Bader's analysis of the density", "program": "our DFT code", "known_error": "In our tests on over 100 crystals, our DFT code's and VASP's mean charges of an element differed by 0.01 e in the median, and by about 0.3 e at most, in perchlorates, where our DFT code's match a calculation with all the electrons."}, "notes": ["A Bader charge is not an oxidation state: in a salt it's usually smaller, and in an alloy it also counts how the atoms share the space.", "Our own script averages the atoms' charges, and gives any maximum of the density on a bond between two like atoms of a non-metal or metalloid to those atoms.", "The values leave out spin–orbit coupling.", "The remaining notes are on the crystal's structure and ground state.", "The gap of a halide in r²SCAN+rVV10 is typically 25 to 35% too narrow, by our tests."], "values": {"mean_charges_e": {"K": 0.86, "Na": 0.91, "Tl": 1.37, "Cl": -0.56}, "mean_basin_volumes_Å3": {"K": 19.6, "Na": 10.1, "Tl": 20.1, "Cl": 32.2}}, "structure": {"cell": {"a": 6.716, "c": 14.712}, "sites": [["K", "2a", 0, 0, 0], ["Na", "2c", 0, 0.5, 0.25], ["Tl", "2b", 0, 0, 0.5], ["Tl", "2d", 0, 0.5, 0.75], ["Cl", "8g", 0.1734, 0.2526, 0.4081], ["Cl", "8g", 0.1854, 0.7583, 0.834]], "relaxed_in": "r²SCAN+rVV10", "starting_structure": "a calculated one from the Alexandria database"}, "ground_state": {"method": "r²SCAN+rVV10", "program": "our DFT code", "energy_above_hull_meV_per_atom": 12, "magnetic_order": "none"}, "run_times": {"this_property": ["Our DFT code, r²SCAN+rVV10 single point with Bader charges (12 atoms, 128 k-points): 50 s on 4 vCPUs (Intel Xeon)."]}}